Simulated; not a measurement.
{"series": "dissociative adsorption, as the site changes (reaction: SiCl₄(g) → SiCl₃* + Cl*; crystal: 4H-SiC; face: (000-1) with bilayer steps; cover of the other sites: H)", "what_changes": "the site", "about": "These values are gathered from the members' own records, and the series may have further members that aren't given here. A pair of members is compared in the methods that have both. The methods disagree on it if two put it in opposite orders, each by more than any stated margin, and it's otherwise too close to tell if one is within that margin. Signs are counted likewise. A percentage is null where the mean size is within the margin. Agreement between methods doesn't show that they're right.", "quantities": [{"quantity": "the barrier from the lowest earlier minimum on the surface to the saddle, in eV", "methods_and_checks": ["Plane-wave PAW DFT on slabs in the DFT code, with no zero-point terms. A learned potential proposed the structures, r²SCAN+rVV10 converged them, and any other method is a single point on those. This sort of step missed our check against measurements. Against 3 measured activation energies of hydrides' and HCl's sticking on Si(001) and Ge(001), with zero-point terms added and the lowest of our mechanisms for each, r²SCAN+rVV10 was off by 0.33 eV on average (98% of their mean size), and too low in each. On the same structures the error was 0.26 eV (77%) in HSE06-D3(BJ), 0.21 eV (62%) in rev-vdW-DF2, 0.19 eV (57%) in RPBE. An apparent activation energy of sticking is only a rough measure of the saddle's energy from the gas. RPBE has no dispersion term, so can put a state that dispersion binds, as it does a large adsorbed molecule, far too high. The methods' agreement is therefore also counted without it."], "members": [{"member": "at an atom of a step's edge and a top atom bonded to it (bare Si and bare C)", "r²SCAN+rVV10": 0.14, "HSE06-D3(BJ)": 0.07, "rev-vdW-DF2": 0.11, "RPBE": 0.37, "ωB97M-V": 0.11}, {"member": "at an atom of a step's edge and the lower terrace's nearest (bare Si and bare C)", "note": "Its reaction energy is for the product in which SiCl₃ goes to the Si atom and Cl to the C atom, and its other values are for a path on which SiCl₃ goes to the C atom and Cl to the Si atom.", "r²SCAN+rVV10": 0.48, "HSE06-D3(BJ)": 0.29, "rev-vdW-DF2": 0.32, "RPBE": 0.8}, {"member": "at two neighbouring atoms of a step's edge (bare Si and bare Si)", "note": "Its own record lists a doubt.", "r²SCAN+rVV10": 0.49, "HSE06-D3(BJ)": 0.44, "rev-vdW-DF2": 0.23, "RPBE": 0.57}], "agreement": {"margin": 0.03, "all methods but RPBE": {"on_each_member's_sign": {"agree": 3, "disagree": 0}, "on_each_pair's_order": {"agree": 2, "disagree": 1}}, "all methods": {"on_each_member's_sign": {"agree": 3, "disagree": 0}, "on_each_pair's_order": {"agree": 2, "disagree": 1}}, "HSE06-D3(BJ) against r²SCAN+rVV10": {"on_each_member's_sign": {"agree": 3, "disagree": 0}, "on_each_pair's_order": {"agree": 2, "disagree": 0, "too_close_to_tell": 1}, "mean_difference": -0.103, "mean_absolute_difference_as_percent_of_the_mean_size": 27.9, "mean_absolute_difference_in_changes_between_members_as_percent_of_their_mean_size": 40.0}, "rev-vdW-DF2 against r²SCAN+rVV10": {"on_each_member's_sign": {"agree": 3, "disagree": 0}, "on_each_pair's_order": {"agree": 2, "disagree": 0, "too_close_to_tell": 1}, "mean_difference": -0.15, "mean_absolute_difference_as_percent_of_the_mean_size": 40.5, "mean_absolute_difference_in_changes_between_members_as_percent_of_their_mean_size": 65.7}, "RPBE against r²SCAN+rVV10": {"on_each_member's_sign": {"agree": 3, "disagree": 0}, "on_each_pair's_order": {"agree": 2, "disagree": 0, "too_close_to_tell": 1}, "mean_difference": 0.21, "mean_absolute_difference_as_percent_of_the_mean_size": 56.8, "mean_absolute_difference_in_changes_between_members_as_percent_of_their_mean_size": 68.6}}}, {"quantity": "the largest rise on the whole way from the reactants to the products, any desorption included, in eV", "methods_and_checks": ["Plane-wave PAW DFT on slabs in the DFT code, with no zero-point terms. A learned potential proposed the structures, r²SCAN+rVV10 converged them, and any other method is a single point on those. This sort of step missed our check against measurements. Against 3 measured activation energies of hydrides' and HCl's sticking on Si(001) and Ge(001), with zero-point terms added and the lowest of our mechanisms for each, r²SCAN+rVV10 was off by 0.33 eV on average (98% of their mean size), and too low in each. On the same structures the error was 0.26 eV (77%) in HSE06-D3(BJ), 0.21 eV (62%) in rev-vdW-DF2, 0.19 eV (57%) in RPBE. An apparent activation energy of sticking is only a rough measure of the saddle's energy from the gas. RPBE has no dispersion term, so can put a state that dispersion binds, as it does a large adsorbed molecule, far too high. The methods' agreement is therefore also counted without it."], "members": [{"member": "at an atom of a step's edge and a top atom bonded to it (bare Si and bare C)", "r²SCAN+rVV10": 0.14, "HSE06-D3(BJ)": 0.07, "rev-vdW-DF2": 0.11, "RPBE": 0.61, "ωB97M-V": 0.11}, {"member": "at an atom of a step's edge and the lower terrace's nearest (bare Si and bare C)", "note": "Its reaction energy is for the product in which SiCl₃ goes to the Si atom and Cl to the C atom, and its other values are for a path on which SiCl₃ goes to the C atom and Cl to the Si atom.", "r²SCAN+rVV10": 0.48, "HSE06-D3(BJ)": 0.29, "rev-vdW-DF2": 0.32, "RPBE": 1.04}, {"member": "at two neighbouring atoms of a step's edge (bare Si and bare Si)", "note": "Its own record lists a doubt.", "r²SCAN+rVV10": 0.49, "HSE06-D3(BJ)": 0.44, "rev-vdW-DF2": 0.23, "RPBE": 0.76}], "agreement": {"margin": 0.03, "all methods but RPBE": {"on_each_member's_sign": {"agree": 3, "disagree": 0}, "on_each_pair's_order": {"agree": 2, "disagree": 1}}, "all methods": {"on_each_member's_sign": {"agree": 3, "disagree": 0}, "on_each_pair's_order": {"agree": 2, "disagree": 1}}, "HSE06-D3(BJ) against r²SCAN+rVV10": {"on_each_member's_sign": {"agree": 3, "disagree": 0}, "on_each_pair's_order": {"agree": 2, "disagree": 0, "too_close_to_tell": 1}, "mean_difference": -0.103, "mean_absolute_difference_as_percent_of_the_mean_size": 27.9, "mean_absolute_difference_in_changes_between_members_as_percent_of_their_mean_size": 40.0}, "rev-vdW-DF2 against r²SCAN+rVV10": {"on_each_member's_sign": {"agree": 3, "disagree": 0}, "on_each_pair's_order": {"agree": 2, "disagree": 0, "too_close_to_tell": 1}, "mean_difference": -0.15, "mean_absolute_difference_as_percent_of_the_mean_size": 40.5, "mean_absolute_difference_in_changes_between_members_as_percent_of_their_mean_size": 65.7}, "RPBE against r²SCAN+rVV10": {"on_each_member's_sign": {"agree": 3, "disagree": 0}, "on_each_pair's_order": {"agree": 2, "disagree": 0, "too_close_to_tell": 1}, "mean_difference": 0.433, "mean_absolute_difference_as_percent_of_the_mean_size": 117.1, "mean_absolute_difference_in_changes_between_members_as_percent_of_their_mean_size": 82.9}}}, {"quantity": "the saddle's energy from the gas, in eV", "methods_and_checks": ["Plane-wave PAW DFT on slabs in the DFT code, with no zero-point terms. A learned potential proposed the structures, r²SCAN+rVV10 converged them, and any other method is a single point on those. This sort of step missed our check against measurements. Against 3 measured activation energies of hydrides' and HCl's sticking on Si(001) and Ge(001), with zero-point terms added and the lowest of our mechanisms for each, r²SCAN+rVV10 was off by 0.33 eV on average (98% of their mean size), and too low in each. On the same structures the error was 0.26 eV (77%) in HSE06-D3(BJ), 0.21 eV (62%) in rev-vdW-DF2, 0.19 eV (57%) in RPBE. An apparent activation energy of sticking is only a rough measure of the saddle's energy from the gas. RPBE has no dispersion term, so can put a state that dispersion binds, as it does a large adsorbed molecule, far too high. The methods' agreement is therefore also counted without it."], "members": [{"member": "at an atom of a step's edge and a top atom bonded to it (bare Si and bare C)", "r²SCAN+rVV10": -0.27, "HSE06-D3(BJ)": -0.5, "rev-vdW-DF2": -0.27, "RPBE": 0.61, "ωB97M-V": -0.41}, {"member": "at an atom of a step's edge and the lower terrace's nearest (bare Si and bare C)", "note": "Its reaction energy is for the product in which SiCl₃ goes to the Si atom and Cl to the C atom, and its other values are for a path on which SiCl₃ goes to the C atom and Cl to the Si atom.", "r²SCAN+rVV10": 0.08, "HSE06-D3(BJ)": -0.3, "rev-vdW-DF2": -0.07, "RPBE": 1.04}, {"member": "at two neighbouring atoms of a step's edge (bare Si and bare Si)", "note": "Its own record lists a doubt. The program warned of one of its states in RPBE.", "r²SCAN+rVV10": 0.09, "HSE06-D3(BJ)": -0.14, "rev-vdW-DF2": -0.18, "RPBE": 0.76}], "agreement": {"margin": 0.03, "all methods but RPBE": {"on_each_member's_sign": {"agree": 1, "disagree": 2}, "on_each_pair's_order": {"agree": 2, "disagree": 1}}, "all methods": {"on_each_member's_sign": {"agree": 0, "disagree": 3}, "on_each_pair's_order": {"agree": 2, "disagree": 1}}, "HSE06-D3(BJ) against r²SCAN+rVV10": {"on_each_member's_sign": {"agree": 1, "disagree": 2}, "on_each_pair's_order": {"agree": 2, "disagree": 0, "too_close_to_tell": 1}, "mean_difference": -0.28, "mean_absolute_difference_as_percent_of_the_mean_size": 190.9, "mean_absolute_difference_in_changes_between_members_as_percent_of_their_mean_size": 41.7}, "rev-vdW-DF2 against r²SCAN+rVV10": {"on_each_member's_sign": {"agree": 1, "disagree": 2}, "on_each_pair's_order": {"agree": 2, "disagree": 0, "too_close_to_tell": 1}, "mean_difference": -0.14, "mean_absolute_difference_as_percent_of_the_mean_size": 95.5, "mean_absolute_difference_in_changes_between_members_as_percent_of_their_mean_size": 75.0}, "RPBE against r²SCAN+rVV10": {"on_each_member's_sign": {"agree": 2, "disagree": 1}, "on_each_pair's_order": {"agree": 2, "disagree": 0, "too_close_to_tell": 1}, "mean_difference": 0.837, "mean_absolute_difference_as_percent_of_the_mean_size": 570.5, "mean_absolute_difference_in_changes_between_members_as_percent_of_their_mean_size": 80.6}}}, {"quantity": "the adsorption energy, in eV", "methods_and_checks": ["Plane-wave PAW DFT on slabs in the DFT code, with no zero-point terms. A learned potential proposed the structures, r²SCAN+rVV10 converged them, and any other method is a single point on those. This sort of step missed our check against measurements. Against 3 measured activation energies of hydrides' and HCl's sticking on Si(001) and Ge(001), with zero-point terms added and the lowest of our mechanisms for each, r²SCAN+rVV10 was off by 0.33 eV on average (98% of their mean size), and too low in each. On the same structures the error was 0.26 eV (77%) in HSE06-D3(BJ), 0.21 eV (62%) in rev-vdW-DF2, 0.19 eV (57%) in RPBE. An apparent activation energy of sticking is only a rough measure of the saddle's energy from the gas. RPBE has no dispersion term, so can put a state that dispersion binds, as it does a large adsorbed molecule, far too high. The methods' agreement is therefore also counted without it."], "members": [{"member": "at an atom of a step's edge and a top atom bonded to it (bare Si and bare C)", "r²SCAN+rVV10": -0.41, "HSE06-D3(BJ)": -0.58, "rev-vdW-DF2": -0.38, "RPBE": 0.24, "ωB97M-V": -0.52}, {"member": "at an atom of a step's edge and the lower terrace's nearest (bare Si and bare C)", "note": "Its reaction energy is for the product in which SiCl₃ goes to the Si atom and Cl to the C atom, and its other values are for a path on which SiCl₃ goes to the C atom and Cl to the Si atom.", "r²SCAN+rVV10": -0.4, "HSE06-D3(BJ)": -0.59, "rev-vdW-DF2": -0.39, "RPBE": 0.23}, {"member": "at two neighbouring atoms of a step's edge (bare Si and bare Si)", "note": "Its own record lists a doubt. The program warned of one of its states in RPBE.", "r²SCAN+rVV10": -0.4, "HSE06-D3(BJ)": -0.58, "rev-vdW-DF2": -0.41, "RPBE": 0.19}], "agreement": {"margin": 0.03, "all methods but RPBE": {"on_each_member's_sign": {"agree": 3, "disagree": 0}, "on_each_pair's_order": {"agree": 0, "disagree": 0, "too_close_to_tell": 3}}, "all methods": {"on_each_member's_sign": {"agree": 0, "disagree": 3}, "on_each_pair's_order": {"agree": 0, "disagree": 0, "too_close_to_tell": 3}}, "HSE06-D3(BJ) against r²SCAN+rVV10": {"on_each_member's_sign": {"agree": 3, "disagree": 0}, "on_each_pair's_order": {"agree": 0, "disagree": 0, "too_close_to_tell": 3}, "mean_difference": -0.18, "mean_absolute_difference_as_percent_of_the_mean_size": 44.6, "mean_absolute_difference_in_changes_between_members_as_percent_of_their_mean_size": null}, "rev-vdW-DF2 against r²SCAN+rVV10": {"on_each_member's_sign": {"agree": 3, "disagree": 0}, "on_each_pair's_order": {"agree": 0, "disagree": 0, "too_close_to_tell": 3}, "mean_difference": 0.01, "mean_absolute_difference_as_percent_of_the_mean_size": 4.1, "mean_absolute_difference_in_changes_between_members_as_percent_of_their_mean_size": null}, "RPBE against r²SCAN+rVV10": {"on_each_member's_sign": {"agree": 0, "disagree": 3}, "on_each_pair's_order": {"agree": 0, "disagree": 0, "too_close_to_tell": 3}, "mean_difference": 0.623, "mean_absolute_difference_as_percent_of_the_mean_size": 154.5, "mean_absolute_difference_in_changes_between_members_as_percent_of_their_mean_size": null}}}, {"quantity": "the reaction energy, in eV", "methods_and_checks": ["Plane-wave PAW DFT on slabs in the DFT code, with no zero-point terms. A learned potential proposed the structures, r²SCAN+rVV10 converged them, and any other method is a single point on those. This sort of step missed our check against measurements. Against 3 measured activation energies of hydrides' and HCl's sticking on Si(001) and Ge(001), with zero-point terms added and the lowest of our mechanisms for each, r²SCAN+rVV10 was off by 0.33 eV on average (98% of their mean size), and too low in each. On the same structures the error was 0.26 eV (77%) in HSE06-D3(BJ), 0.21 eV (62%) in rev-vdW-DF2, 0.19 eV (57%) in RPBE. An apparent activation energy of sticking is only a rough measure of the saddle's energy from the gas. RPBE has no dispersion term, so can put a state that dispersion binds, as it does a large adsorbed molecule, far too high. The methods' agreement is therefore also counted without it."], "members": [{"member": "at an atom of a step's edge and a top atom bonded to it (bare Si and bare C)", "r²SCAN+rVV10": -3.34, "HSE06-D3(BJ)": -3.7, "rev-vdW-DF2": -3.19, "RPBE": -1.92, "ωB97M-V": -3.6}, {"member": "at an atom of a step's edge and the lower terrace's nearest (bare Si and bare C)", "note": "Its reaction energy is for the product in which SiCl₃ goes to the Si atom and Cl to the C atom, and its other values are for a path on which SiCl₃ goes to the C atom and Cl to the Si atom.", "r²SCAN+rVV10": -1.42, "HSE06-D3(BJ)": -1.97, "rev-vdW-DF2": -1.59, "RPBE": -0.2}, {"member": "at two neighbouring atoms of a step's edge (bare Si and bare Si)", "note": "Its own record lists a doubt. The program warned of one of its states in RPBE.", "r²SCAN+rVV10": -3.04, "HSE06-D3(BJ)": -3.54, "rev-vdW-DF2": -3.09, "RPBE": -1.81}], "agreement": {"margin": 0.03, "all methods but RPBE": {"on_each_member's_sign": {"agree": 3, "disagree": 0}, "on_each_pair's_order": {"agree": 3, "disagree": 0}}, "all methods": {"on_each_member's_sign": {"agree": 3, "disagree": 0}, "on_each_pair's_order": {"agree": 3, "disagree": 0}}, "HSE06-D3(BJ) against r²SCAN+rVV10": {"on_each_member's_sign": {"agree": 3, "disagree": 0}, "on_each_pair's_order": {"agree": 3, "disagree": 0}, "mean_difference": -0.47, "mean_absolute_difference_as_percent_of_the_mean_size": 18.1, "mean_absolute_difference_in_changes_between_members_as_percent_of_their_mean_size": 9.9}, "rev-vdW-DF2 against r²SCAN+rVV10": {"on_each_member's_sign": {"agree": 3, "disagree": 0}, "on_each_pair's_order": {"agree": 3, "disagree": 0}, "mean_difference": -0.0233, "mean_absolute_difference_as_percent_of_the_mean_size": 4.7, "mean_absolute_difference_in_changes_between_members_as_percent_of_their_mean_size": 16.7}, "RPBE against r²SCAN+rVV10": {"on_each_member's_sign": {"agree": 3, "disagree": 0}, "on_each_pair's_order": {"agree": 3, "disagree": 0}, "mean_difference": 1.29, "mean_absolute_difference_as_percent_of_the_mean_size": 49.6, "mean_absolute_difference_in_changes_between_members_as_percent_of_their_mean_size": 10.4}}}]}